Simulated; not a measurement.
{"title": "On GaF₃(01-12) at its fivefold site, Al(C₂H₅)₃ hands one C₂H₅ to one Ga atom, and leaves with one of the surface's halogen atoms", "sort": "barrier of a ligand exchange", "process": "A model of a step in thermal atomic layer etching. Materials and reagents are varied systematically, so this pair needn't be a known or workable etch.", "equation": "F* + Al(C₂H₅)₃ → C₂H₅* + AlF(C₂H₅)₂", "notation": "A star marks what is bound to the surface. Each gas is the one written molecule, though some would condense or form dimers, as those of Al and Ga do strongly.", "surface": "GaF₃(01-12) at its fivefold site. The reacting atom is one of the top Ga atoms, chosen for its low coordination. It starts with 5 F as neighbours, of which no F is terminal. Only paths that hand the ligand to that atom were searched.", "series": [{"series": "On fluorides and fluorinated surfaces, Al(C₂H₅)₃ hands one C₂H₅ to a metal atom, and leaves with one of the surface's halogen atoms", "what_changes": "the surface", "here": "GaF₃(01-12) at its fivefold site"}, {"series": "On surfaces of GaF₃, Al(C₂H₅)₃ hands one C₂H₅ to a metal atom, and leaves with one of the surface's halogen atoms", "what_changes": "the face or the site", "here": "GaF₃(01-12) at its fivefold site"}, {"series": "On the fivefold site of the (01-12) face of a trifluoride of corner-sharing octahedra, Al(C₂H₅)₃ hands one C₂H₅ to a metal atom, and leaves with one of the surface's halogen atoms", "what_changes": "the compound", "here": "GaF₃"}, {"series": "On GaF₃(01-12) at its fivefold site, AlL₃ hands one L to one Ga atom, and leaves with one of the surface's halogen atoms", "what_changes": "the ligand L", "here": "C₂H₅"}], "method": {"slab": "The slab was cut from the crystal, at r²SCAN+rVV10's lattice, as a stoichiometric and nonpolar one whose ending the learned potential PET-MAD chose. Both its sides were relaxed in r²SCAN+rVV10 before its lowest atoms were held. For this record DFT relaxed all but the 56 held atoms of the slab's 192 (Ga₄₈F₁₄₄), in a periodic cell of 14.21 by 14.21 Å at 86° (2.01 nm²) that is 27.5 Å high.", "dft": "Plane-wave PAW DFT, with a cutoff of 570 eV (around which the plane waves fade out), the Γ point alone, Gaussian smearing of 0.02 eV and a dipole correction. Each gas is one molecule in a box, at the same cutoff. Structures were converged on r²SCAN+rVV10's own forces, to 0.03 eV/Å unless a doubt says otherwise, by our optimiser, in which a learned potential only chooses the next point. Each energy is then a single point with a search for lower electronic states, magnetic ones included. The values in HSE06-D3(BJ), rev-vdW-DF2, RPBE and ωB97M-V are such single points on r²SCAN+rVV10's structures, and not those methods' own minima or saddles. RPBE has no dispersion term, so can put a state that dispersion binds, as it does a large adsorbed molecule, far too high.", "search": "Paths were searched with the potential PET-MAD (PET-MAD-S 1.6, learned from r²SCAN without spin), with D3(BJ) added. From 48 choices of reacting atoms it relaxed 221 poses with the bonds half made, tried to climb from 44 of them to saddles, and drove the bonds from 20 other starts, and found 16 paths, repeats included. The choices were of these sorts: Al goes to a terminal F that isn't bonded to that Ga atom; Al goes to a bridging F of the same Ga atom; Al goes to a bridging F that isn't bonded to that Ga atom. 3 of the lowest paths were then tried in DFT. The record gives one that runs downhill from the gas if there is one, and otherwise the lowest, preferring those without side reactions. Each saddle has a negative curvature in DFT, and was followed down on both sides. A lower path, or another reaction altogether, may exist. Any barrier between the gas and the path's start wasn't searched for in DFT. Where a path's products lie above its saddle, it was ranked mostly by their energy in the potential. The potential also searched for deeper bound states, from about 30 starts in which the ligand had already passed.", "zero_point_terms": "They are harmonic, from the vibrations of 19 atoms at and around the reacting bonds, with all the others held. None is given for a value whose free molecule isn't wholly among those atoms.", "warnings": "The optimiser's points go through the program's interface for dynamics, which can warn of a trajectory's energy whenever the search jumps to an unrelated structure. A real change of electronic state at a given structure shows against its single point, and is then listed as a doubt."}, "known_errors": ["This sort missed our check against the temperatures at which chlorosilanes begin to exchange Cl for F on fluoride powders, which tests only an order. Over 14 cases, the path's highest point over the free reagent in r²SCAN+rVV10 put 16 of 22 like pairs (73%) in the measured order, where the mark was 75% and chance gives 50%. No other reagent or sort of surface was tested. Si(CH₃)₄, which doesn't react, lay above SiCl₄ on 5 of the 5 fluorides that have both values, where the mark was 5 of 6. No single step's measured barrier was found.", "A search with twice the effort and another seed led DFT to a highest saddle or a product over 0.1 eV lower in 8 of 28 repeated cases (by up to 1.19 eV), and to another sort of outcome in 3. On bare oxides alone, it found a lower one in 4 of 7. A finer k-mesh changed 14 cases' energies by 0.003 eV on average (0.4% of their mean size), and by at most 0.01.", "Molecules and crystals passed our check of the changes between like cases, against measured or tabulated enthalpies, which include the vibrations that these energies lack. r²SCAN+rVV10's mean errors, with their shares of the enthalpies' mean size, were 0.17 eV (5%) for 19 sublimations of halides, 0.10 eV (9%) for 13 gaseous dimers and adducts, 0.31 eV (33%) for 9 gas reactions that each exchange two to four F for Cl (half of it from InF₃ alone) and 0.33 eV (35%) for 4 reactions that form gaseous acetylacetonates. In the first two groups its values mostly lie above the enthalpies. On r²SCAN+rVV10's structures the four shares were 4, 8, 50 and 52% in HSE06-D3(BJ); 11, 10, 39 and 46% in rev-vdW-DF2; 43, 42, 41 and 53% in RPBE; 4, 5, 35 and 24% in ωB97M-V.", "Energies are electronic ones, extrapolated to no smearing, with no zero-point, thermal or entropy terms and no spin–orbit coupling. They hold for this slab and coverage, and the slab's size wasn't varied for this case."], "doubts": ["Some of these results are doubtful; see the notes after them."], "reacting_bonds": {"site_and_mechanism": "Al goes to a bridging F of the same Ga atom", "bonds_to_form": ["C201–Ga44", "Al193–F172"], "bonds_to_break": ["Al193–C201"], "bonds_free_to_break_or_stay": ["F172–Ga44", "F172–Ga48"]}, "outcome": "One saddle was found on the path. This path's largest rise is from the path's end to the products apart. Off this path, a larger rise is the leaving molecule's desorption (with any later settling of the surface), after the exchange, from the most strongly bound state that a separate search found.", "values": [{"quantity": "barrier", "definition": "The energy of the saddle less that of the path's start.", "eV": {"r²SCAN+rVV10": 0.38, "HSE06-D3(BJ)": 0.55, "rev-vdW-DF2": 0.51, "RPBE": 0.99, "ωB97M-V": 0.51}, "agreement": "The slab's 4 methods with dispersion span 0.17 eV, or 45% of r²SCAN+rVV10's value.", "zero_point_term_to_add_eV": {"r²SCAN+rVV10": -0.02}}, {"quantity": "saddle's energy from the gas", "definition": "The energy of the saddle less that of the reactants apart. It's negative where the saddle lies below the gas's level.", "eV": {"r²SCAN+rVV10": -2.44, "HSE06-D3(BJ)": -2.1, "rev-vdW-DF2": -2.01, "RPBE": -0.16, "ωB97M-V": -2.25}, "agreement": "The slab's 4 methods with dispersion agree on the sign, and span 0.43 eV, or 18% of r²SCAN+rVV10's value. RPBE, without dispersion, has the same sign as r²SCAN+rVV10."}, {"quantity": "reverse barrier", "definition": "The energy of the saddle less that of the path's end.", "eV": {"r²SCAN+rVV10": 0.48, "HSE06-D3(BJ)": 0.45, "rev-vdW-DF2": 0.55, "RPBE": 0.43, "ωB97M-V": 0.55}, "agreement": "The slab's 4 methods with dispersion span 0.10 eV, or 21% of r²SCAN+rVV10's value.", "zero_point_term_to_add_eV": {"r²SCAN+rVV10": -0.05}}, {"quantity": "largest rise", "definition": "Each method's own largest rise from one state to a later one, between the reactants and the products, among the path's states that it calculated. In r²SCAN+rVV10 it's from the path's end to the products apart.", "eV": {"r²SCAN+rVV10": 2.29, "HSE06-D3(BJ)": 2.03, "rev-vdW-DF2": 1.76, "RPBE": 0.99, "ωB97M-V": 2.14}, "agreement": "The slab's 4 methods with dispersion span 0.53 eV, or 23% of r²SCAN+rVV10's value."}, {"quantity": "adsorption energy", "definition": "The energy of the path's start less that of the reactants apart. It's negative where the gas binds. That state is a chemically bound adduct, with Al193–F184 formed. Only places near the reacting sites were searched.", "eV": {"r²SCAN+rVV10": -2.83, "HSE06-D3(BJ)": -2.65, "rev-vdW-DF2": -2.51, "RPBE": -1.15, "ωB97M-V": -2.77}, "agreement": "The slab's 4 methods with dispersion agree on the sign, and span 0.32 eV, or 11% of r²SCAN+rVV10's value. RPBE, without dispersion, has the same sign as r²SCAN+rVV10."}, {"quantity": "reaction energy", "definition": "The energy of the products apart less that of the reactants apart. It's negative where the step releases energy. The surface after was relaxed from this path's end, and may not be in its lowest form.", "eV": {"r²SCAN+rVV10": -0.63, "HSE06-D3(BJ)": -0.62, "rev-vdW-DF2": -0.8, "RPBE": -0.46, "ωB97M-V": -0.66}, "agreement": "The slab's 4 methods with dispersion agree on the sign, and span 0.18 eV, or 29% of r²SCAN+rVV10's value. RPBE, without dispersion, has the same sign as r²SCAN+rVV10."}, {"quantity": "reaction energy before anything leaves", "definition": "The energy of the path's end less that of the reactants apart.", "eV": {"r²SCAN+rVV10": -2.92, "HSE06-D3(BJ)": -2.54, "rev-vdW-DF2": -2.56, "RPBE": -0.59, "ωB97M-V": -2.81}, "agreement": "The slab's 4 methods with dispersion agree on the sign, and span 0.38 eV, or 13% of r²SCAN+rVV10's value. RPBE, without dispersion, has the same sign as r²SCAN+rVV10."}, {"quantity": "desorption energy of what leaves", "definition": "The energy of the products apart less that of the path's end. It includes the surface's relaxation afterwards, and no barrier to it was searched for.", "eV": {"r²SCAN+rVV10": 2.29, "HSE06-D3(BJ)": 1.92, "rev-vdW-DF2": 1.76, "RPBE": 0.13, "ωB97M-V": 2.14}, "agreement": "The slab's 4 methods with dispersion agree on the sign, and span 0.53 eV, or 23% of r²SCAN+rVV10's value. RPBE, without dispersion, has the same sign as r²SCAN+rVV10."}, {"quantity": "reaction energy once the surface has settled", "definition": "The same equation's energy, with the surface after in the lowest form that a separate search found for the ligand on that atom. It was relaxed by DFT, at a cutoff of 570 eV throughout, and no path to it was calculated. This record's doubts don't cover that form.", "eV": {"r²SCAN+rVV10": -0.85, "rev-vdW-DF2": -0.9, "HSE06-D3(BJ)": -0.75, "ωB97M-V": -0.83}}, {"quantity": "energy of the deepest bound state that a separate search found", "definition": "From the reactants apart. The potential proposed it, and DFT relaxed it. The way into it wasn't calculated. In it the exchange is done, and the molecule that is to leave is still adsorbed. It has the bonds Ga44–C201 1.94, Ga46–F182 1.87, F172–Al193 1.81, F182–Al193 1.84, Al193–C194 1.94 and Al193–C208 1.95 Å.", "eV": {"r²SCAN+rVV10": -3.46, "HSE06-D3(BJ)": -3.27, "rev-vdW-DF2": -3.19, "RPBE": -1.75}, "agreement": "The slab's 3 methods with dispersion agree on the sign, and span 0.27 eV, or 8% of r²SCAN+rVV10's value. RPBE, without dispersion, has the same sign as r²SCAN+rVV10."}, {"quantity": "rise from that state", "definition": "The energy of the leaving gas and the surface after the step, less that state's. It is the leaving molecule's desorption (with any later settling of the surface), after the exchange, from the most strongly bound state that a separate search found. It matters only if the molecule reaches that state. The other values count from the path's own states.", "eV": {"r²SCAN+rVV10": 2.83, "HSE06-D3(BJ)": 2.65, "rev-vdW-DF2": 2.39, "RPBE": 1.29}, "agreement": "The slab's 3 methods with dispersion span 0.44 eV, or 16% of r²SCAN+rVV10's value."}], "rate_constants": {"about": "log₁₀ of rates in s⁻¹ over one saddle at one site, by harmonic transition-state theory. Each takes its method's energies, and r²SCAN+rVV10's quantum vibrations of the atoms that the zero-point terms cover, with those under 50 cm⁻¹ raised to that. The spread is that of the methods with dispersion. It isn't the whole error, since tunnelling, other paths, anharmonic motion and the other atoms' entropy are left out. None is given where a barrier is too low for the theory, or from a molecule that the method binds by under 3kT. They haven't been checked against measurements, and aren't rates of growth or etching.", "tables": [{"of": "From the path's start over the saddle. The molecule can desorb instead, so this doesn't rank gases by how readily they react. The products lie above this saddle, so the whole step can be far slower.", "rates": [{"celsius": 150, "log10_per_second": {"r²SCAN+rVV10": 8.1, "HSE06-D3(BJ)": 6.2, "rev-vdW-DF2": 6.7, "RPBE": 0.9, "ωB97M-V": 6.6}, "spread_in_decades": 1.9}, {"celsius": 250, "log10_per_second": {"r²SCAN+rVV10": 9.0, "HSE06-D3(BJ)": 7.4, "rev-vdW-DF2": 7.8, "RPBE": 3.2, "ωB97M-V": 7.8}, "spread_in_decades": 1.6}, {"celsius": 350, "log10_per_second": {"r²SCAN+rVV10": 9.6, "HSE06-D3(BJ)": 8.2, "rev-vdW-DF2": 8.6, "RPBE": 4.7, "ωB97M-V": 8.5}, "spread_in_decades": 1.4}]}, {"of": "Backwards from the path's end over the saddle. The molecule can desorb instead, so this doesn't rank gases by how readily they react.", "rates": [{"celsius": 150, "log10_per_second": {"r²SCAN+rVV10": 7.6, "HSE06-D3(BJ)": 8.0, "rev-vdW-DF2": 6.7, "RPBE": 8.2, "ωB97M-V": 6.7}, "spread_in_decades": 1.3}, {"celsius": 250, "log10_per_second": {"r²SCAN+rVV10": 8.6, "HSE06-D3(BJ)": 8.9, "rev-vdW-DF2": 7.9, "RPBE": null, "ωB97M-V": 7.9}, "spread_in_decades": 1.0}, {"celsius": 350, "log10_per_second": {"r²SCAN+rVV10": 9.3, "HSE06-D3(BJ)": 9.6, "rev-vdW-DF2": 8.7, "RPBE": null, "ωB97M-V": 8.7}, "spread_in_decades": 0.9}]}]}, "states": {"about": "All of these are r²SCAN+rVV10's, unless a key names another method. An atom's number is its place in the cell, and a bonded neighbour is any atom within about 1.3 times the sum of the covalent radii, which at a saddle can be a mere contact. Energies count from the surface before the step, with any arriving gas far away. An imaginary wavenumber is from DFT's curvature along a direction that the optimiser's model gave, so its size is a lower limit. Stiff vibrations are the harmonic ones above 1300 cm⁻¹, of the atoms around the reacting bonds alone. A slab's gap and edges are those of the whole thin slab at its k-points, surface states and underside included, so they aren't the material's own. Where a molecule has no bound empty level, its LUMO is a state of its box. The dipole is the whole cell's, and is positive where its positive end is on top. A bond is called parted once it's over a fifth longer than at first, so its atoms can still be bonded neighbours.", "in_order": [{"state": "the surface before the step", "is": "a minimum", "lengths_Å": {"F172–Ga44": 1.84, "F172–Ga48": 1.94}, "bonded_neighbours_Å": {"Ga44": "F173 1.83, F96 1.84, F172 1.84, F171 1.85, F175 1.85", "Ga48": "F184 1.74, F167 1.92, F172 1.94, F77 1.94, F176 1.96, F159 1.96", "F172": "Ga44 1.84, Ga48 1.94"}, "bader_charges_e": {"Ga44": 2.23, "Ga48": 2.22, "F172": -0.74}, "gap_eV": {"r²SCAN+rVV10": 4.49, "HSE06-D3(BJ)": 6.03}, "band_edges_from_the_vacuum_eV": {"r²SCAN+rVV10": {"highest_filled": -10.25, "lowest_empty": -5.76}, "HSE06-D3(BJ)": {"highest_filled": -11.43, "lowest_empty": -5.4}}, "dipole_e_Å": 0.0}, {"state": "the arriving gas", "is": "a molecule of AlC₆H₁₅", "lengths_Å": {"Al193–C201": 1.96}, "stiff_vibrations_per_cm": [1432, 2979, 3008], "bonded_neighbours_Å": {"Al193": "C208 1.96, C194 1.96, C201 1.96", "C201": "H204 1.10, H203 1.10, C202 1.53, Al193 1.96"}, "bader_charges_e": {"Al193": 2.32, "C201": -0.7}, "homo_lumo_gap_eV": {"r²SCAN+rVV10": 5.06, "HSE06-D3(BJ)": 5.73}}, {"state": "the path's start", "is": "a minimum", "energy_eV": -2.83, "lengths_Å": {"C201–Ga44": 4.03, "Al193–F172": 3.24, "Al193–C201": 1.95, "F172–Ga44": 1.87, "F172–Ga48": 1.92}, "stiff_vibrations_per_cm": [1448, 2982, 3024], "bonded_neighbours_Å": {"Ga44": "F96 1.82, F173 1.82, F171 1.84, F175 1.85, F172 1.87", "Ga48": "F77 1.83, F184 1.89, F167 1.90, F159 1.91, F176 1.91, F172 1.92", "F172": "Ga44 1.87, Ga48 1.92", "Al193": "F184 1.81, C208 1.94, C201 1.95, C194 2.38", "C201": "H204 1.10, H203 1.10, C202 1.54, Al193 1.95"}, "bader_charges_e": {"Ga44": 2.22, "Ga48": 2.24, "F172": -0.75, "Al193": 2.39, "C201": -0.72, "sum over the atoms from the gas": 0.52}, "gap_eV": {"r²SCAN+rVV10": 1.84, "HSE06-D3(BJ)": 2.82}, "dipole_e_Å": 0.95, "other_bonds_since_the_reactants": "Ga29–C194 and F184–Al193 formed, and Al193–C194 parted"}, {"state": "the saddle", "is": "a saddle", "energy_eV": -2.44, "lengths_Å": {"C201–Ga44": 2.24, "Al193–F172": 2.81, "Al193–C201": 2.1, "F172–Ga44": 1.97, "F172–Ga48": 1.86}, "angles_deg": {"Al193–C201–Ga44": 121, "F172–Ga44–C201": 75, "C201–Al193–F172": 61, "Ga44–F172–Al193": 103, "Ga48–F172–Al193": 88}, "imaginary_wavenumber_per_cm": 324, "stiff_vibrations_per_cm": [1350, 2978, 3132], "bonded_neighbours_Å": {"Ga44": "F96 1.88, F175 1.89, F171 1.90, F173 1.94, F172 1.97, C201 2.24", "Ga48": "F77 1.84, F172 1.86, F159 1.87, F176 1.88, F167 1.92, F184 1.95", "F172": "Ga48 1.86, Ga44 1.97", "Al193": "F184 1.77, C208 1.93, C201 2.10, C194 2.40, H196 1.97", "C201": "H203 1.10, H204 1.10, C202 1.52, Al193 2.10, Ga44 2.24"}, "bader_charges_e": {"Ga44": 2.07, "Ga48": 2.24, "F172": -0.77, "Al193": 2.39, "C201": -0.8}, "gap_eV": {"r²SCAN+rVV10": 2.93, "HSE06-D3(BJ)": 3.87}, "dipole_e_Å": 1.49, "other_bonds_since_the_reactants": "Ga29–C194, F184–Al193 and Al193–H196 formed, and Al193–C194 parted"}, {"state": "the path's end", "is": "a minimum", "energy_eV": -2.92, "lengths_Å": {"C201–Ga44": 1.98, "Al193–F172": 1.8, "Al193–C201": 3.05, "F172–Ga44": 2.58, "F172–Ga48": 1.96}, "stiff_vibrations_per_cm": [1301, 1449, 2953, 3049], "bonded_neighbours_Å": {"Ga44": "F175 1.87, F96 1.92, F171 1.97, F173 2.01, C201 1.98", "Ga48": "F77 1.83, F176 1.85, F159 1.85, F167 1.90, F172 1.96, F184 1.97", "F172": "Al193 1.80, Ga48 1.96", "Al193": "F184 1.77, F172 1.80, C208 1.92, C194 2.21, H197 1.93, H196 1.93", "C201": "H203 1.09, H204 1.10, C202 1.53, Ga44 1.98"}, "bader_charges_e": {"Ga44": 1.86, "Ga48": 2.23, "F172": -0.85, "Al193": 2.45, "C201": -0.33}, "gap_eV": {"r²SCAN+rVV10": 3.08, "HSE06-D3(BJ)": 4.06}, "dipole_e_Å": 1.47, "other_bonds_since_the_reactants": "Ga29–C194, F184–Al193, Al193–H196 and Al193–H197 formed"}, {"state": "the surface after the step", "is": "a minimum", "lengths_Å": {"C201–Ga44": 1.94}, "stiff_vibrations_per_cm": [1445, 3015, 3127], "bonded_neighbours_Å": {"Ga44": "F175 1.88, F173 1.91, F96 1.96, F171 1.99, C201 1.94", "Ga48": "F184 1.73, F176 1.86, F159 1.90, F167 1.90, F77 1.91", "C201": "H203 1.09, H204 1.10, C202 1.54, Ga44 1.94"}, "bader_charges_e": {"Ga44": 1.82, "Ga48": 2.19, "C201": -0.37}, "gap_eV": {"r²SCAN+rVV10": 2.97, "HSE06-D3(BJ)": 3.96}, "band_edges_from_the_vacuum_eV": {"r²SCAN+rVV10": {"highest_filled": -8.48, "lowest_empty": -5.51}, "HSE06-D3(BJ)": {"highest_filled": -9.11, "lowest_empty": -5.15}}, "dipole_e_Å": 0.3}, {"state": "the leaving gas", "is": "a molecule of AlC₄H₁₀F", "lengths_Å": {"Al193–F172": 1.66}, "bonded_neighbours_Å": {"F172": "Al193 1.66", "Al193": "F172 1.66, C194 1.95, C208 1.95"}, "bader_charges_e": {"F172": -0.89, "Al193": 2.39}, "homo_lumo_gap_eV": {"r²SCAN+rVV10": 5.49, "HSE06-D3(BJ)": 6.04}}]}, "structures": {"about": "Positions in Å of the reacting groups and the atoms that hold them, with the vacuum along +z. The minima and saddles are r²SCAN+rVV10's. The slab is periodic in its plane, so two bonded atoms may be printed a cell apart.", "the path's start": "Ga29 -2.06 11.23 15.07; Ga44 1.17 7.76 14.65; Ga48 1.51 11.28 14.95; F77 -0.20 11.72 14.45; F96 -0.44 7.30 15.39; F159 1.85 10.73 13.15; F167 3.32 10.87 15.35; F171 2.96 8.12 14.47; F172 1.01 9.48 15.38; F173 0.60 8.20 12.97; F175 1.58 5.97 14.43; F176 2.07 13.08 14.64; F184 1.31 11.66 16.78; Al193 0.48 10.94 18.23; C194 -1.55 11.08 16.99; C195 -2.71 11.10 17.98; H196 -0.98 10.14 17.02; H197 -0.94 12.00 17.08; H198 -2.36 11.14 19.02; H199 -3.32 10.21 17.86; H200 -3.34 11.97 17.81; C201 1.01 9.08 18.46; C202 0.99 8.61 19.92; H203 2.02 8.95 18.04; H204 0.36 8.42 17.86; H205 -0.02 8.69 20.35; H206 1.65 9.21 20.55; H207 1.30 7.57 20.02; C208 0.32 12.37 19.54; C209 -0.19 13.71 19.00; H210 1.32 12.50 19.97; H211 -0.30 12.03 20.38; H212 0.41 14.07 18.16; H213 -0.17 14.49 19.76; H214 -1.23 13.65 18.64", "the saddle": "Ga29 -2.03 11.23 15.05; Ga44 1.24 7.72 14.94; Ga48 1.51 11.34 14.84; F77 -0.20 11.89 14.45; F96 -0.54 7.15 15.16; F159 1.92 10.85 13.08; F167 3.31 10.86 15.26; F171 3.00 8.18 14.42; F172 0.78 9.64 15.04; F173 0.74 8.06 13.09; F175 1.65 5.94 14.49; F176 2.10 13.13 14.77; F184 1.41 11.36 16.79; Al193 0.66 10.11 17.80; C194 -1.44 10.91 16.96; C195 -2.55 10.96 18.00; H196 -1.04 9.87 16.85; H197 -0.71 11.71 17.11; H198 -2.17 10.87 19.01; H199 -3.27 10.17 17.82; H200 -3.07 11.92 17.93; C201 1.34 8.24 17.11; C202 1.76 7.24 18.18; H203 2.13 8.86 16.67; H204 0.29 8.22 16.79; H205 0.96 6.51 18.35; H206 2.01 7.72 19.12; H207 2.64 6.69 17.85; C208 0.71 10.59 19.67; C209 0.61 12.11 19.89; H210 1.66 10.22 20.08; H211 -0.07 10.07 20.22; H212 1.42 12.65 19.39; H213 0.65 12.37 20.95; H214 -0.33 12.52 19.50", "the path's end": "Ga29 -2.08 11.24 14.99; Ga44 1.39 7.48 15.08; Ga48 1.53 11.49 14.81; F77 -0.22 11.85 14.39; F96 -0.50 7.18 15.21; F159 1.82 10.72 13.15; F167 3.27 10.92 15.31; F171 3.09 8.19 14.37; F172 0.81 9.91 15.72; F173 0.83 8.06 13.23; F175 1.68 5.80 14.30; F176 2.16 13.18 14.44; F184 1.35 11.99 16.72; Al193 0.55 10.55 17.38; C194 -1.56 11.03 16.92; C195 -2.67 11.22 17.95; H196 -1.24 9.96 16.96; H197 -0.83 11.85 17.03; H198 -2.29 11.16 18.97; H199 -3.42 10.44 17.82; H200 -3.15 12.19 17.81; C201 1.71 7.76 17.01; C202 2.37 6.70 17.89; H203 2.32 8.66 17.06; H204 0.70 7.96 17.38; H205 1.79 5.79 17.92; H206 2.45 7.09 18.91; H207 3.38 6.49 17.56; C208 0.92 10.25 19.24; C209 0.84 11.57 20.02; H210 1.91 9.80 19.35; H211 0.21 9.52 19.64; H212 1.59 12.29 19.68; H213 1.00 11.41 21.09; H214 -0.14 12.06 19.92", "the deeper bound state": "Ga42 5.08 11.29 14.84; Ga44 1.19 7.73 14.90; Ga46 4.79 7.76 14.91; Ga48 1.54 11.55 14.98; F77 -0.30 11.62 14.44; F96 -0.62 7.07 15.18; F159 1.72 10.76 13.27; F167 3.26 10.87 15.30; F171 3.09 8.10 14.33; F172 5.59 10.79 16.57; F173 0.70 8.15 13.11; F175 1.61 5.95 14.43; F176 2.12 13.22 14.41; F182 4.49 8.38 16.65; F184 1.10 11.78 16.64; Al193 5.18 9.59 17.86; C194 6.83 8.82 18.55; C195 7.61 9.81 19.43; H196 7.47 8.46 17.74; H197 6.58 7.92 19.13; H198 7.94 10.68 18.86; H199 8.51 9.35 19.86; H200 7.01 10.17 20.27; C201 1.20 8.73 16.56; C202 1.18 7.77 17.76; H203 2.08 9.37 16.61; H204 0.30 9.35 16.58; H205 1.16 8.34 18.68; H206 2.07 7.13 17.78; H207 0.31 7.12 17.74; C208 3.75 10.43 18.88; C209 3.84 11.97 18.86; H210 3.82 10.08 19.92; H211 2.76 10.13 18.55; H212 3.69 12.36 17.86; H213 4.82 12.33 19.20; H214 3.09 12.43 19.50"}, "notes_on_the_results": {"doubts": ["Another proposed path, which might be lower, came to nothing in DFT. The path has a hump, at which no saddle was found.", "The highest saddle lies 1.0 eV above the top of the potential's best path. Either the potential is that far off here, or DFT has lost a lower route.", "In the path's start a ligand has all but passed to another Ga atom, so the adsorption energy includes most of its transfer.", "This path leaves the surface 0.22 eV above its lowest form, so its reaction energy, and any rise to its products, overstate what the exchange has to cost."]}, "run_times": ["search for a molecule's low forms with the learned potential OrbMol-v2, 2 runs (16 to 22 atoms): 86 to 101 s each on 8 vCPUs (AMD EPYC).", "search for the step's paths with the learned potential PET-MAD and D3(BJ) (214 atoms): 11,369 s on 16 vCPUs (AMD EPYC).", "r²SCAN+rVV10 relaxation, with the learned potential PET-MAD choosing the steps, 13 runs (192 to 214 atoms): 59 to 739 s each on 16 vCPUs (AMD EPYC, AMD EPYC 9755, Intel Xeon, Intel Xeon 6975P-C, Intel Xeon Platinum 8488C).", "r²SCAN+rVV10 single point, with a search for lower electronic states, 16 runs (192 to 214 atoms): 102 to 325 s each on 16 vCPUs (AMD EPYC, AMD EPYC 9755, Intel Xeon, Intel Xeon 6975P-C).", "r²SCAN+rVV10 relaxation of a molecule in the DFT code, with the learned potential PET-MAD choosing the steps, 3 runs (16 to 22 atoms): 40 to 105 s each on 8 vCPUs (AMD EPYC, AMD EPYC 9755, Intel Xeon).", "r²SCAN+rVV10 single point of a molecule in the DFT code, with a search for lower electronic states, 5 runs (16 to 22 atoms): 48 to 114 s each on 8 vCPUs (AMD EPYC, AMD EPYC 9755, Intel Xeon).", "r²SCAN+rVV10 search for saddles and their ends in the DFT code, with the learned potential PET-MAD choosing the steps (214 atoms): 14,076 s on 16 vCPUs (AMD EPYC).", "rev-vdW-DF2 single point of a molecule in the DFT code, with a search for lower electronic states, 4 runs (16 to 22 atoms): 55 to 99 s each on 8 vCPUs (AMD EPYC, Intel Xeon).", "RPBE single point of a molecule in the DFT code, with a search for lower electronic states, 4 runs (16 to 22 atoms): 22 to 29 s each on 8 vCPUs (AMD EPYC, Intel Xeon).", "HSE06-D3(BJ) single point of a molecule in the DFT code, with a search for lower electronic states (22 atoms): 39 s on 16 vCPUs (AMD EPYC).", "ωB97M-V single point of a molecule in the DFT code, with a search for lower electronic states (22 atoms): 91 s on 16 vCPUs (AMD EPYC).", "HSE06-D3(BJ) single point of a molecule in the DFT code, with a search for lower electronic states (16 atoms): 125 s on 8 vCPUs (Intel Xeon).", "ωB97M-V single point of a molecule in the DFT code, with a search for lower electronic states (16 atoms): 188 s on 8 vCPUs (Intel Xeon).", "rev-vdW-DF2 single point, with a search for lower electronic states, 4 runs (192 to 214 atoms): 66 to 231 s each on 16 vCPUs (AMD EPYC, AMD EPYC 9755, Intel Xeon).", "RPBE single point, with a search for lower electronic states, 4 runs (192 to 214 atoms): 50 to 204 s each on 16 vCPUs (AMD EPYC, AMD EPYC 9755).", "HSE06-D3(BJ) single point, with a search for lower electronic states, 2 runs (192 atoms): 19 to 21 s each on one H200.", "ωB97M-V single point, with a search for lower electronic states, 2 runs (192 atoms): 53 to 58 s each on one H200.", "rev-vdW-DF2 single points on 4 structures in the DFT code, with a search for lower electronic states (214 atoms): 805 s on 16 vCPUs (AMD EPYC 9755).", "RPBE single points on 4 structures in the DFT code, with a search for lower electronic states (214 atoms): 592 s on 16 vCPUs (Intel Xeon 6975P-C).", "HSE06-D3(BJ) single points on 4 structures in the DFT code, with a search for lower electronic states (214 atoms): 131 s on one H100.", "ωB97M-V single points on 4 structures in the DFT code, with a search for lower electronic states (214 atoms): 269 s on one H100.", "r²SCAN+rVV10 force constants by finite differences in the DFT code, 5 runs (192 to 214 atoms): 2,145 to 4,917 s each on 16 vCPUs (AMD EPYC 9755, Intel Xeon 6975P-C).", "r²SCAN+rVV10 force constants by finite differences in the DFT code, 2 runs (16 to 22 atoms): 202 to 553 s each on 8 vCPUs (Intel Xeon).", "search for bound states with the learned potential PET-MAD and D3(BJ) (214 atoms): 432 s on 16 vCPUs (AMD EPYC).", "HSE06-D3(BJ) single point, with a search for lower electronic states (214 atoms): 28 s on one H100.", "search for low forms with the learned potential PET-MAD and D3(BJ) (198 atoms): 1,847 s on 16 vCPUs (Intel Xeon).", "HSE06-D3(BJ) single point, with a search for lower electronic states (198 atoms): 2,144 s on 16 vCPUs (Intel Xeon).", "a run of the DFT code that needed more memory (198 atoms): 1,663 s on 16 vCPUs (AMD EPYC 9755).", "ωB97M-V single point, with a search for lower electronic states (198 atoms): 67 s on one H100.", "r²SCAN+rVV10 relaxation of a molecule in the DFT code, with the learned potential OrbMol-v2 choosing the steps, 2 runs (16 to 22 atoms): 45 to 56 s each on 16 vCPUs (AMD EPYC).", "HSE06-D3(BJ) single point of a molecule in the DFT code, with a search for lower electronic states, 2 runs (16 to 22 atoms): 11 to 19 s each on one H200.", "ωB97M-V single point of a molecule in the DFT code, with a search for lower electronic states, 2 runs (16 to 22 atoms): 24 to 29 s each on one H200."]}